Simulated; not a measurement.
{"formula": "Mn3Si2Te6", "space_group": "P-31c", "property": "magnetic ground state among collinear orders", "method": {"name": "r²SCAN+rVV10", "program": "dft", "known_error": "On insulators without a U in our tests, it told rightly whether a magnet has a net moment or is an antiferromagnet in 124 of 135, missed measured ordered moments by 0.4 μB on average, and gave an order to 9 of 22 that really have none. Its competing phases and elements may have used one too. Put on one zero, their energies agreed within 0.13 meV per atom in nine of ten, but about one magnetic run in fifty ended in another state."}, "notes": ["The moments are spins alone, and a site's is that within a sphere whose radius is about 0.4 of its atom's shortest bond.", "A label such as Mn1 counts that element's sites, in the structure's order.", "The values with spin–orbit coupling rest on a further run, with no atom moved and the spins started along c. All the others leave it out.", "Without a U, the gap in r²SCAN+rVV10 of a compound with moments on an open d shell can be several times too narrow.", "With spin–orbit coupling a gap in r²SCAN+rVV10 is usually too narrow, so it needn't be nearer the real one than the gap without."], "caution": "Some of these results are doubtful; see the notes after them.", "values": {"magnetic_order": "ferrimagnetic", "kind_of_order_is_decided_in_this_method": true, "net_moment_μB_per_formula_unit": 5.0, "magnetisation_T": 0.19, "site_moments_μB": {"Mn1": -4.35, "Mn2": 4.45}, "with_spin_orbit": {"sizes_of_spin_moments_μB": {"Mn": {"from": 4.35, "to": 4.45}}, "net_spin_moment_μB_per_formula_unit": 5.0}, "without_it_on_the_same_k_points": {"sizes_of_spin_moments_μB": {"Mn": {"from": 4.35, "to": 4.45}}, "net_spin_moment_μB_per_formula_unit": 5.0}, "list_of_orders": [{"order": "the ground state's order (spins opposed in all of the Mn1–Mn2 pairs at 3.57 Å, none of the Mn2–Mn2 pairs at 4.06 Å and all of the Mn1–Mn2 pairs at 5.40 Å)", "energy_meV_per_magnetic_atom": -57}, {"order": "spins opposed in all of the Mn1–Mn2 pairs at 3.57 Å, 1/3 of the Mn2–Mn2 pairs at 4.06 Å and 2/3 of the Mn1–Mn2 pairs at 5.40 Å", "energy_meV_per_magnetic_atom": -53}, {"order": "spins opposed in all of the Mn1–Mn2 pairs at 3.57 Å, half of the Mn2–Mn2 pairs at 4.06 Å and half of the Mn1–Mn2 pairs at 5.40 Å", "energy_meV_per_magnetic_atom": -49}, {"order": "parallel spins", "energy_meV_per_magnetic_atom": 0}]}, "structure": {"cell": {"a": 7.026, "c": 14.075}, "sites": [["Mn", "2c", "1/3", "2/3", 0.25], ["Mn", "4f", "1/3", "2/3", 0.0018], ["Si", "4e", 0, 0, 0.0824], ["Te", "12i", 0.0024, 0.347, 0.6281]], "relaxed_in": "r²SCAN+rVV10", "starting_structure": "a calculated one from the Open Quantum Materials Database"}, "ground_state": {"method": "r²SCAN+rVV10", "program": "dft", "energy_above_hull_meV_per_atom": 3}, "notes_on_the_results": {"notes": ["By their coarse meshes of k-points, the list's energies can be several meV off.", "Spins are opposed in all of the Mn1–Mn2 pairs at 3.49 Å and in none of the Mn2–Mn2 pairs at 4.06 Å.", "This is the lowest state found from 18 collinear starts. The list's distances and energies, per Mn, are from rougher runs with fewer k-points, on the structure relaxed from parallel spins. With the two compared states relaxed and with the full k-points, this state lies 61 meV per Mn below parallel spins. In rougher runs, whose k-points may differ, another magnetic order has nearly the lowest one's energy, and a gap in r²SCAN+rVV10 that is about 0.4 eV wider. The list leaves out further states, from −48 up. In the list, the state at 0 is a metal.", "The ground state's band edges weren't searched for again with spin–orbit coupling, so its gap with that may be too wide."]}}